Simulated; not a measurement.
{"formula": "OsTe2Cl12", "space_group": "P-1", "property": "altermagnetism and spin splitting", "method": {"name": "r²SCAN+rVV10", "program": "dft", "known_error": "Its classing of a given order agreed with a second analysis for all 137 antiferromagnets in our tests, so it is as sure as the calculated order and structure."}, "notes": ["These values belong to the calculated collinear order, which may well not be the real one, and another order would have others.", "In the calculated order, spins are opposed in all of the Os–Os pairs at 6.46 Å and in none at 6.93 Å. The real crystal's pattern can be another.", "The values leave out spin–orbit coupling.", "The remaining notes are on the crystal's structure and ground state.", "Without a U, the gap in r²SCAN+rVV10 of a compound with moments on an open d shell can be several times too narrow.", "The magnetic orders were compared without spin–orbit coupling, which is strong on Os, and can change which is lowest.", "r²SCAN+rVV10 can choose the wrong magnetic order, or give one to a crystal that really has none."], "caution": "The crystal's structure or ground state is in some doubt; see the notes after the results.", "structure": {"cell": {"a": 6.461, "b": 6.927, "c": 10.538, "alpha": 70.94, "beta": 76.24, "gamma": 64.45}, "sites": [["Os", "1a", 0, 0, 0], ["Te", "2i", 0.249, 0.2559, 0.2474], ["Cl", "2i", -0.0045, 0.0219, 0.2169], ["Cl", "2i", 0.0343, 0.6947, 0.5687], ["Cl", "2i", 0.0813, 0.3194, 0.9041], ["Cl", "2i", 0.3926, 0.7903, 0.9935], ["Cl", "2i", 0.4323, 0.436, 0.308], ["Cl", "2i", 0.4863, 0.9032, 0.3591]], "relaxed_in": "r²SCAN+rVV10", "starting_structure": "a calculated one from the Materials Project"}, "values": {"is_altermagnet": false, "largest_spin_moment_within_a_sphere_μB": 1.14}, "ground_state": {"method": "r²SCAN+rVV10", "program": "dft", "energy_above_hull_meV_per_atom": 2, "magnetic_order": "antiferromagnetic", "kind_of_order_is_decided_in_this_method": false}, "notes_on_the_results": {"notes": ["It isn't an altermagnet, since a translation takes one spin's atoms to the other's, which makes the two spins' bands the same at every k-point. None of the orders that were searched is one.", "The remaining notes are on the crystal's structure and ground state.", "Learned potentials relaxed some other structures of this formula and put them higher, and DFT didn't calculate them, so one may still be lower.", "The magnetic order is undecided, since the lowest states are too close to rank with confidence.", "The gap depends on the order: in r²SCAN+rVV10 and on the same k-points, another state, with a net moment of 2.0 μB per formula unit, has a gap that is 0.13 eV narrower.", "The ground state's band edges weren't searched for again with spin–orbit coupling, so its gap with that may be too wide."]}}